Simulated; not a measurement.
{"formula": "Am2Ta2O7", "space_group": "Fd-3m", "property": "magnetic ground state among collinear orders", "method": {"name": "r²SCAN", "program": "dft", "known_error": "On compounds of Ce, Yb and the actinides in our tests, it told rightly whether a magnet has a net moment or is an antiferromagnet in 29 of 41, and gave moments to 30 of 43 that have no magnetic order."}, "notes": ["The moments are spins alone, and a site's is that within a sphere whose radius is about 0.4 of its atom's shortest bond.", "A label such as O1 counts that element's sites, in the structure's order.", "The values with spin–orbit coupling rest on a further run, with no atom moved and the spins started along c. All the others leave it out.", "The polarisation is averaged over about 0.1 eV.", "Nearly all the compounds of Am from which the hull is built are copies of like elements' compounds, so a missing competing phase is likelier than usual.", "A partly filled 5f shell has several states in r²SCAN, and a calculation can end in one that is up to 0.1 eV per atom above the lowest, with another gap and another ranking of the magnetic orders. In our tests against measurement, r²SCAN bound trivalent americium too weakly, by about 0.8 eV for each Am atom, and tetravalent by 0.4. So it can make americium divalent where it really isn't.", "The moments on americium are the spins alone, without the orbital moment. In trivalent americium, the usual kind, the orbital moment cancels the spin, so americium may really have no moment.", "The fillings of the 5f orbitals in these states weren't compared, so some of the difference between them may not be a coupling of the spins.", "Without a U, r²SCAN can turn an insulating oxide or halide with moments into a metal.", "r²SCAN can give a metal moments that are too large, or that the real one lacks, and can choose the wrong order."], "caution": "Some of these results are doubtful; see the notes after them.", "values": {"magnetic_order": "ferromagnetic", "kind_of_order_is_decided_in_this_method": true, "net_moment_μB_per_formula_unit": 14.0, "magnetisation_T": 1.09, "site_moments_μB": {"Am": 5.82, "Ta": 0.15, "O1": -0.08}, "spin_polarisation_at_fermi_level_percent": 99, "with_spin_orbit": {"sizes_of_spin_moments_μB": {"Am": 5.62}, "net_spin_moment_μB_per_formula_unit": 13.6}, "without_it_on_the_same_k_points": {"sizes_of_spin_moments_μB": {"Am": 5.82}, "net_spin_moment_μB_per_formula_unit": 14.0}, "list_of_orders": [{"order": "parallel spins", "energy_meV_per_magnetic_atom": 0}, {"order": "spins opposed in 1/4 of the Am–Am pairs at 3.76 Å and half at 6.51 Å", "energy_meV_per_magnetic_atom": 25}, {"order": "spins opposed in 1/3 of the Am–Am pairs at 3.76 Å and 2/3 at 6.51 Å", "energy_meV_per_magnetic_atom": 29}, {"order": "spins opposed in 2/3 of the Am–Am pairs at 3.76 Å and 2/3 at 6.51 Å", "energy_meV_per_magnetic_atom": 47}]}, "structure": {"origin_choice": 2, "cell": {"a": 10.625}, "sites": [["Am", "16c", 0, 0, 0], ["Ta", "16d", 0.5, 0.5, 0.5], ["O", "8a", 0.125, 0.125, 0.125], ["O", "48f", 0.4334, 0.125, 0.125]], "relaxed_in": "r²SCAN", "starting_structure": "a guess, made by putting other elements into another crystal's structure, with its cell estimated from like compounds, by learned potentials and a fit to DFT's volumes"}, "ground_state": {"method": "r²SCAN", "program": "dft", "energy_above_hull_meV_per_atom": 26}, "notes_on_the_results": {"notes": ["By their coarse meshes of k-points, the list's energies can be several meV off.", "The crystal lies 26 meV per atom above another structure of this formula, one built by analogy with a form of Eu₂Ta₂O₇, in space group Cmcm.", "This is the lowest state found from 17 collinear starts. The list's distances and energies, per Am, are from rougher runs with fewer k-points, on the structure relaxed from parallel spins. With the two compared states relaxed and with the full k-points, the best other state lies 24 meV per Am higher. The list leaves out further states, from +64 up.", "The minority spin has a gap of 4.38 eV, with the Fermi level within 0.05 eV of its upper edge. r²SCAN puts the filled 5f levels of americium too high and the empty ones too low, which can close a gap, and then makes its magnetic order and spin polarisation unreliable."]}}